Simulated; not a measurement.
{"formula": "Rb3AgS2", "space_group": "Ibam", "property": "spin–orbit splittings at the band edges", "method": {"name": "r²SCAN with spin–orbit coupling", "program": "dft", "known_error": "In our tests on 11 semiconductors with no atom heavier than tellurium, r²SCAN's split-off energies were typically 5% under the measured ones (in Carrier and Wei, arXiv:cond-mat/0403409), while its gaps are usually too narrow, and its spin splittings have had only one test against measurement (Sakano et al., arXiv:1205.3005)."}, "notes": ["The bands, and so the gap, were made self-consistent with spin–orbit coupling, with no atom moved.", "The crystal has an inversion, which with time reversal keeps every level twofold, so no band's spins are split.", "The remaining notes are on the crystal's structure and ground state.", "r²SCAN+rVV10 puts Cu's and Ag's filled d levels too high, so such a compound's gap is typically 0.6 to 1.1 eV too narrow, and can close."], "caution": "The crystal's structure or ground state is in some doubt; see the notes after the results.", "structure": {"cell": {"a": 7.238, "b": 13.676, "c": 8.469}, "sites": [["Rb", "4a", 0, 0, 0.25], ["Rb", "8g", 0, 0.2645, 0.25], ["Ag", "4d", 0.5, 0, 0], ["S", "8j", 0.2424, 0.3813, 0]], "relaxed_in": "r²SCAN+rVV10", "starting_structure": "a calculated one, made by putting other elements into a structure from the Materials Project or the Crystallography Open Database and relaxing it with the learned potential PET-OMat"}, "values": {"r²SCAN_gap_without_the_coupling_eV": 2.26, "r²SCAN_gap_with_the_coupling_eV": 2.26, "valence_top_at": "Γ", "conduction_bottom_at": "Γ", "valence_spin_splitting_meV": 0, "valence_spin_splitting_coefficient_α_eV_Å": 0, "conduction_spin_splitting_meV": 0, "conduction_spin_splitting_coefficient_α_eV_Å": 0}, "ground_state": {"method": "r²SCAN+rVV10", "program": "dft", "energy_above_hull_meV_per_atom": 58, "magnetic_order": "none"}, "notes_on_the_results": {"notes": ["Without the coupling, neither edge is a threefold level that lies clear of the other bands, so no split-off energy is given.", "The remaining notes are on the crystal's structure and ground state.", "The crystal lies 58 meV per atom above another structure of this formula, one built by analogy with a form of Rb₃AgSe₂, in space group R-3c."]}, "run_times": {"this_property": ["r²SCAN single point, 2 runs (12 atoms): 8 s (32 k-points) and 15 s (5×5×5 k-mesh) on 4 vCPUs.", "r²SCAN single point with band energies (12 atoms, 32 k-points, bands at 58 k-points): 5 s on 16 vCPUs (AMD EPYC).", "r²SCAN single point with band energies (12 atoms, 32 k-points, bands at 4 k-points): 6 s on 4 vCPUs (AMD EPYC).", "r²SCAN+SOC single point with band energies (12 atoms, 32 k-points, with a search for the band edges over many further k-points): 19 s on 16 vCPUs (Intel Xeon).", "Together these used 8.3 vCPU-minutes."]}}